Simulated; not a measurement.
{"formula": "CsNaTiO3", "space_group": "Cmcm", "property": "Seebeck coefficient against doping and temperature", "of": {"carriers": "electrons"}, "method": {"name": "Boltzmann equation at a constant relaxation time, on r²SCAN's bands with spin–orbit coupling", "program": "The DFT code and BoltzTraP2 26.3.1", "known_error": "In our only tests with gaps over 1 eV in r²SCAN, on three oxides and TiCoSb, whose gaps reach 2.2 eV, it fell short of all 14 measured coefficients, typically by a third."}, "notes": ["BoltzTraP2 interpolated the bands from 161 k-points that symmetry leaves distinct, and misses further points near the edges by about 2 meV.", "Each mass is that of one parabolic band with as many electrons and the same conductivity or Seebeck coefficient.", "While one sign of carrier conducts, the coefficient depends on how the relaxation time changes with energy, and not on its length. The second set of values has scattering in proportion to the density of states, which in doped crystals missed measurements by more, nearly always falling short, and sometimes had the wrong sign.", "The highest power factor is sought among the dopings of 10¹⁷ to 10²¹ per cm³ that give the coefficient the carriers' own sign, and leave the Fermi level within 0.5 eV of the gap.", "Doping only moves the Fermi level in the static crystal's bands, which is crude at 10²¹ per cm³. Phonon drag and polarons are left out, and whether the crystal can be so doped or so heated isn't calculated.", "The remaining notes are on the crystal's structure and ground state.", "In a wide-gap oxide of Ti, V, Nb, Ta, Mo or W, the gap in r²SCAN is typically 0 to 15% below the measured edge of absorption, by our tests."], "caution": "Some of these results are doubtful; see the notes after them.", "structure": {"cell": {"a": 6.007, "b": 11.207, "c": 5.627}, "sites": [["Cs", "4c", 0, 0.2317, 0.25], ["Na", "4c", 0, 0.9265, 0.25], ["Ti", "4c", 0, 0.5484, 0.25], ["O", "4c", 0, 0.7045, 0.25], ["O", "8e", 0.2885, 0, 0]], "relaxed_in": "r²SCAN", "starting_structure": "a calculated one from the Materials Project"}, "values": {"net_doping_per_cm3": [1e+18, 1e+19, 1e+20, 1e+21], "seebeck_coefficient_microvolt_per_K": {"300 K": [-600, -403, -216, -78], "600 K": [-700, -502, -306, -128], "900 K": [-744, -546, -348, -157]}, "seebeck_coefficient_with_scattering_by_density_of_states_microvolt_per_K": {"300 K": [-526, -330, -146, -32], "600 K": [-630, -432, -239, -82], "900 K": [-690, -492, -296, -119]}, "seebeck_coefficient_by_axis_microvolt_per_K": {"a": {"300 K": [-592, -395, -207, -55], "600 K": [-674, -476, -279, -90], "900 K": [-710, -511, -313, -115]}, "b": {"300 K": [-565, -367, -176, -14], "600 K": [-636, -437, -240, -46], "900 K": [-673, -475, -276, -76]}, "c": {"300 K": [-610, -413, -227, -91], "600 K": [-717, -519, -324, -144], "900 K": [-760, -562, -364, -171]}}, "conductivity_over_relaxation_time_1e18_per_ohm_m_s": {"300 K": [0.013, 0.13, 1.3, 10], "600 K": [0.011, 0.11, 1.0, 8.6], "900 K": [0.0085, 0.085, 0.84, 7.3]}, "conductivity_over_relaxation_time_by_axis_1e18_per_ohm_m_s": {"a": {"300 K": [0.012, 0.12, 1.1, 7.7], "600 K": [0.0082, 0.082, 0.79, 5.7], "900 K": [0.0058, 0.057, 0.56, 4.2]}, "b": {"300 K": [0.0046, 0.045, 0.41, 1.6], "600 K": [0.0024, 0.024, 0.22, 1.1], "900 K": [0.0014, 0.014, 0.13, 0.82]}, "c": {"300 K": [0.024, 0.24, 2.3, 21], "600 K": [0.021, 0.21, 2.1, 19], "900 K": [0.018, 0.18, 1.8, 17]}}, "fermi_level_above_the_conduction_band_bottom_eV": {"300 K": [-0.11, -0.05, 0.01, 0.13], "600 K": [-0.29, -0.18, -0.05, 0.1], "900 K": [-0.5, -0.32, -0.14, 0.07]}, "conductivity_mass_in_electron_masses": {"300 K": [2.1, 2.1, 2.2, 2.8], "600 K": [2.7, 2.7, 2.7, 3.3], "900 K": [3.3, 3.3, 3.4, 3.9]}, "seebeck_mass_in_electron_masses": {"300 K": [2.3, 2.3, 2.4, 2.7], "600 K": [2.5, 2.5, 2.5, 2.5], "900 K": [2.3, 2.3, 2.3, 2.2]}, "highest_power_factor_over_relaxation_time_1e10_W_per_m_K2_s": {"300 K": 7.2, "600 K": 15, "900 K": 18}, "doping_at_that_power_factor_per_cm3": {"300 K": 4e+20, "600 K": 6e+20, "900 K": 7e+20}, "seebeck_coefficient_at_that_power_factor_microvolt_per_K": {"300 K": -129, "600 K": -167, "900 K": -182}, "gap_of_these_bands_eV": 3.94}, "ground_state": {"method": "r²SCAN", "program": "dft", "energy_above_hull_meV_per_atom": 0, "magnetic_order": "none"}, "notes_on_the_results": {"notes": ["The bands have a gap of 3.94 eV, against a gap of 3.94 eV without spin–orbit coupling.", "Within 0.3 eV of their bottom, the conduction bands have minima at Γ (one valley).", "The values without an axis are for grains of all orientations side by side. It can conduct under 5% as well along b as it does at best, so the coefficient there is of little use."]}, "run_times": {"this_property": ["r²SCAN+SOC single point with band energies, 2 runs (12 atoms, 48 k-points): 11 s (bands at 45 k-points) and 39 s (bands at 148 k-points) on 16 vCPUs (Intel Xeon).", "BoltzTraP2, band interpolation and Boltzmann transport (12 atoms, 11 bands, 161 irreducible k-points): 5 s on 4 vCPUs (Intel Xeon).", "BoltzTraP2, band interpolation and search for valleys (12 atoms, 11 bands, 161 irreducible k-points): 2 s on 4 vCPUs (Intel Xeon).", "Together these used 14 vCPU-minutes."]}}